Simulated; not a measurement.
{"formula": "SrMn2P2", "space_group": "I4/mmm", "property": "infrared spectrum", "method": {"name": "r²SCAN, from the harmonic vibrations at Γ and the Born charges, with those charges from Berry phases, and with the electronic permittivity in HSE06", "program": "dft", "known_error": "In our tests of r²SCAN on 200 measured infrared and Raman lines of 41 crystals, half of the frequencies were within 1.6% and nine in ten within 7%, soft ones worst, but no intensity was compared with a measurement; none of those tests was on a magnet."}, "notes": ["By symmetry, the optical modes are A1g + B1g + 2Eg, seen in Raman spectra alone; and 2A2u + 2Eu, seen in infrared spectra alone.", "Only a few kinds of bond are examined in naming a mode's motion, so it may also stretch others.", "The lines are at their harmonic, transverse frequencies. Stability away from Γ wasn't calculated. Intensities are areas, averaged over directions and for a mole of the formula as it's written. A relative one has the largest as 100, and is null where symmetry forbids the line. Brackets give the direction of the field that is absorbed. Only the main shares of the kinetic energy are given.", "The remaining notes are on the crystal's structure and ground state.", "r²SCAN can choose the wrong magnetic order, or give one to a crystal that really has none."], "caution": "Some of these results are doubtful; see the notes after them.", "structure": {"cell": {"a": 3.967, "c": 12.556}, "sites": [["Sr", "2a", 0, 0, 0], ["Mn", "4d", 0, 0.5, 0.25], ["P", "4e", 0, 0, 0.3605]], "relaxed_in": "r²SCAN", "starting_structure": "a calculated one from the Open Quantum Materials Database"}, "values": {"infrared_active_lines": 4, "strongest_line_cm-1": 293, "its_intensity_km_per_mol": 1056, "total_intensity_km_per_mol": 1642, "highest_polar_longitudinal_frequency_cm-1": 337, "lines": [{"frequency_cm-1": 82, "symmetry": "Eu (⊥ c)", "relative_intensity": 22, "raman_active": false, "kinetic_energy": "Sr 66%, Mn 24%"}, {"frequency_cm-1": 120, "symmetry": "A2u (∥ c)", "relative_intensity": 21, "raman_active": false, "kinetic_energy": "Sr 66%, Mn 20%"}, {"frequency_cm-1": 166, "symmetry": "Eg", "relative_intensity": null, "raman_active": true, "kinetic_energy": "Mn 55%, P 45%"}, {"frequency_cm-1": 170, "symmetry": "B1g", "relative_intensity": null, "raman_active": true, "kinetic_energy": "Mn 100%"}, {"frequency_cm-1": 290, "symmetry": "A1g", "relative_intensity": null, "raman_active": true, "kinetic_energy": "P 100%", "motion": "stretches Mn–P"}, {"frequency_cm-1": 293, "symmetry": "Eg", "relative_intensity": null, "raman_active": true, "kinetic_energy": "P 55%, Mn 45%", "motion": "stretches Mn–P"}, {"frequency_cm-1": 293, "symmetry": "Eu (⊥ c)", "relative_intensity": 100, "raman_active": false, "kinetic_energy": "P 66%, Mn 33%", "motion": "stretches Mn–P"}, {"frequency_cm-1": 315, "symmetry": "A2u (∥ c)", "relative_intensity": 13, "raman_active": false, "kinetic_energy": "P 62%, Mn 38%", "motion": "stretches Mn–P"}]}, "ground_state": {"method": "r²SCAN", "program": "dft", "energy_above_hull_meV_per_atom": 0, "magnetic_order": "antiferromagnetic"}, "notes_on_the_results": {"notes": ["Those differ slightly, which adds to the error of any difference between the runs, and can by itself fail a check.", "The field's first k-mesh was too coarse, so HSE06's response is from a finer one. In our tests HSE06's electronic permittivity was 5% below the measured one in MnO, and 7 to 25% below PBEsol+U's in four oxides.", "The Born charges, as means over directions and each element's atoms, are 3.10 for Sr, 0.92 for Mn and −2.47 for P. A line's dipole needn't follow from the mean Born charges, since their principal values run from 0.07 to 1.34 for Mn and from −2.78 to −1.84 for P.", "The remaining notes are on the crystal's structure and ground state.", "Without a U, the gap in r²SCAN of a compound with moments on an open d shell can be several times too narrow."]}, "run_times": {"this_property": ["r²SCAN finite-difference Γ-point phonons with their ground state (5 atoms, 400 k-points, spin-polarised): 52 s on 16 vCPUs (AMD EPYC).", "r²SCAN single point with Berry-phase polarisation, 5 runs (5 atoms, 10×10×10 k-mesh, spin-polarised): 19 to 39 s each on 4 vCPUs (AMD EPYC), summing to 2.6 min.", "r²SCAN single point with Berry-phase polarisation, 3 runs (5 atoms, 10×10×10 k-mesh, spin-polarised): 17 to 31 s each on 16 vCPUs (AMD EPYC), summing to 66 s.", "HSE06 single point (5 atoms, 100 k-points, spin-polarised): 21 s on 16 vCPUs (AMD EPYC).", "HSE06 DFPT permittivity and Born charges with their ground state (5 atoms, 100 k-points, spin-polarised): 8.8 min on 16 vCPUs (Intel Xeon).", "PBEsol+U single point (5 atoms, 100 k-points, spin-polarised): 10 s on 4 vCPUs (AMD EPYC).", "PBEsol+U single point (5 atoms, 400 k-points, spin-polarised): 8 s on 4 vCPUs (AMD EPYC).", "PBEsol+U single point with band energies, 3 runs (5 atoms, 400 k-points, spin-polarised): from 9 s (bands at 6 k-points) to 15 s (bands at 128 k-points) on 4 vCPUs (AMD EPYC), summing to 34 s.", "HSE06 DFPT permittivity and Born charges with their ground state (5 atoms, 432 k-points, further k-points of its own for the field's response, spin-polarised): 4.3 min on 32 vCPUs (AMD EPYC).", "Together these used 5.5 vCPU-hours."]}}